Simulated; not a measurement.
{"formula": "C15H7NO3S", "space_group": "P-1", "property": "effective masses", "method": {"name": "r²SCAN+rVV10 without spin–orbit coupling or phonons, as the bare bands' conductivity masses, averaged over each edge's carriers at 300 K", "program": "The DFT code and BoltzTraP2 26.3.1"}, "notes": ["A carrier's mass is the harmonic mean over directions.", "The distance to the next band is the least at one k-point, among the states within 0.1 eV of the edge.", "Coordinates of k are in the reciprocal axes of the conventional cell."], "caution": "The crystal's structure or ground state is in some doubt; see the notes after the results.", "structure": {"cell": {"a": 7.102, "b": 7.003, "c": 12.661, "alpha": 75.43, "beta": 77.74, "gamma": 71.31}, "sites": [["C", "2i", -0.0026, 0.0444, 0.3396], ["C", "2i", 0.1102, 0.5741, 0.2649], ["C", "2i", 0.1323, 0.079, 0.2687], ["C", "2i", 0.1639, 0.4653, 0.3655], ["C", "2i", 0.256, 0.6297, 0.1788], ["C", "2i", 0.2641, 0.2283, 0.0822], ["C", "2i", 0.2951, 0.1171, 0.1879], ["C", "2i", 0.3491, 0.9156, 0.862], ["C", "2i", 0.3645, 0.4145, 0.3811], ["C", "2i", 0.3774, 0.3814, 0.8921], ["C", "2i", 0.3808, 0.8056, 0.9689], ["C", "2i", 0.4243, 0.2663, 0.0023], ["C", "2i", 0.4584, 0.5748, 0.1947], ["C", "2i", 0.4921, 0.0442, 0.2148], ["C", "2i", 0.4897, 0.533, 0.7019], ["H", "2i", 0.0436, 0.3874, 0.7499], ["H", "2i", 0.054, 0.4168, 0.4311], ["H", "2i", 0.1214, 0.9872, 0.5978], ["H", "2i", 0.1139, 0.2911, 0.0602], ["H", "2i", 0.1993, 0.9669, 0.8394], ["H", "2i", 0.3342, 0.5767, 0.6894], ["H", "2i", 0.482, 0.0431, 0.7032], ["O", "2i", 0.2034, 0.4419, 0.8722], ["O", "2i", 0.2887, 0.2553, 0.5608], ["O", "2i", 0.4022, 0.7438, 0.4988], ["N", "2i", 0.4213, 0.3013, 0.4877], ["S", "2i", 0.1685, 0.7645, 0.0567]], "relaxed_in": "r²SCAN+rVV10", "starting_structure": "a measured one from the Crystallography Open Database"}, "values": {"electron_mass_mₑ": 5.3, "electron_masses_by_direction_mₑ": {"at 5° from the normal to the ab plane": 2.2, "at 7° from [1−10]": 17, "at 4° from [110]": 25}, "electron_density_of_states_mass_mₑ": 6.8, "effective_density_of_conduction_states_at_300_K_per_cm3": 4.4e+20, "conduction_bottom_at": "zone-boundary point k = (0.5, 0.5, 0)", "distance_to_the_next_conduction_band_eV": 0.03, "hole_mass_mₑ": 8.4, "hole_masses_by_direction_mₑ": {"at 30° from the normal to the ac plane": 5.1, "at 9° from [011]": 8.6, "at 9° from the normal to the bc plane": 23}, "hole_density_of_states_mass_mₑ": 7.8, "effective_density_of_valence_states_at_300_K_per_cm3": 5.5e+20, "valence_top_at": "zone-boundary point k = (0, 0, 0.5)", "distance_to_the_next_valence_band_eV": 0.07}, "ground_state": {"method": "r²SCAN+rVV10", "program": "dft", "energy_above_hull_meV_per_atom": 426, "magnetic_order": "none"}, "notes_on_the_results": {"notes": ["The remaining notes are on the crystal's structure and ground state.", "Its volume ends 6% smaller than in the measured structure from which it began. The calculation leaves out thermal and zero-point expansion.", "In our tests on crystals of molecules, so narrow a gap in r²SCAN+rVV10 was typically 25 to 40% narrower than HSE06's, which may itself be too narrow."], "on_the_method": {"known_error": "We have no test on crystals of molecules or on bands as narrow as its electrons' and holes', whose masses depend strongly on the functional, and whose real carriers often hop as small polarons."}}, "run_times": {"this_property": ["r²SCAN+rVV10 single point with band energies, 5 runs (54 atoms, 24 k-points): from 24 s (bands at 55 k-points) to 91 s (bands at 320 k-points) on 16 vCPUs (Intel Xeon), summing to 4.8 min.", "BoltzTraP2, band interpolation and Boltzmann transport (54 atoms, 4 bands, 586 irreducible k-points): 4 s on 4 vCPUs (Intel Xeon).", "Together these used 77 vCPU-minutes."]}}